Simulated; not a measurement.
{"title": "Co-reactant's ligand exchange, on α-cristobalite SiO₂(101) with 4.9 single silanols per nm²: first Sn(NMe₂)₄ binds at O–H and loses NMe₂ as HNMe₂; and in this step N₂H₄ replaces the grafted group's NMe₂ with NHNH₂, releasing HNMe₂", "sort": "co-reactant's ligand exchange", "process": "Steps of this sort occur in a co-reactant's half-cycle of atomic layer deposition. These molecules and this surface are one of many combinations that were calculated for comparison, and need not be a working process.", "equation": "O–Sn(NMe₂)₃* + N₂H₄ → O–Sn(NMe₂)₂(NHNH₂)* + HNMe₂", "notation": "A star marks what is bound to the surface. The atoms before a grafted atom count the surface's hydrogens that its ligands have taken, and it may be bonded to more. NMe₂ is dimethylamido.", "surface": "α-cristobalite SiO₂(101) with 4.9 single silanols per nm², carrying the product of O–H* + Sn(NMe₂)₄ → O–Sn(NMe₂)₃* + HNMe₂. Its Sn atom is bonded to one O of the face's own", "molecules": ["Sn(NMe₂)₄, tetrakis(dimethylamido)tin (TDMASn)", "N₂H₄, hydrazine", "HNMe₂, dimethylamine"], "series": [{"series": "on α-cristobalite SiO₂(101) with 4.9 single silanols per nm²: first M(NMe₂)₄ binds at O–H and loses NMe₂ as HNMe₂; and in this step N₂H₄ replaces the grafted group's NMe₂ with NHNH₂, releasing HNMe₂", "what_changes": "the central atom M", "here": "Sn"}, {"series": "on α-cristobalite SiO₂(101) with 4.9 single silanols per nm²: first Sn(NMe₂)₄ binds at O–H and loses NMe₂ as HNMe₂; and in this step HY replaces the grafted group's NMe₂ with Y, releasing HNMe₂", "what_changes": "the molecule HY", "here": "N₂H₄"}], "method": {"slab": "The slab was cut from the bulk crystal, with two sheets of tetrahedra. Its lowest layers are held at the bulk's places, and their cut bonds are capped with H. Its top was annealed with the learned potential PET-MAD-S 1.6, and r²SCAN+rVV10 then chose among several forms. The cell has r²SCAN+rVV10's own lattice constants. For this record DFT relaxed all but the 40 held atoms of the slab's 139 (SnSi₃₂C₆H₃₃N₃O₆₄), in a periodic cell of 12.86 by 12.86 Å at 99° (1.63 nm²) that is 27.5 Å high. Any DFT that went into making the slab beforehand, as for its lattice constants, was done in our DFT code, another plane-wave PAW code.", "dft": "Plane-wave PAW DFT in VASP 6.6.1, with a cutoff of 500 eV, the Γ point alone, Gaussian smearing of 0.01 eV and a dipole correction. Each gas is one molecule in a box, at the same cutoff. The PAW datasets are VASP's C_GW_new, H_GW, N_GW_new, O_GW_new, Si and Sn_d, whose projectors are applied in real space on slabs. Structures were converged on r²SCAN+rVV10's own forces, to 0.03 eV/Å unless a doubt says otherwise, by our optimiser, in which a learned potential only chooses the next point. Each energy is then a single point from a fresh start, with its total moment held at a whole number. Where a closed shell on a slab had orbitals that polarise easily, or a narrow gap, a start with opposed moments was tried too, and a triplet if that won, if the gap was narrow or, in r²SCAN+rVV10, if one atom had filled and empty levels close together. A molecule with a small gap was tried at other total moments. Other methods began from r²SCAN+rVV10's moments, and on a slab kept an open shell's total. The lowest state is given, and that search can miss a lower one. The values in HSE06-D3(BJ), rev-vdW-DF2 and RPBE are such single points on r²SCAN+rVV10's structures, and not those methods' own minima or saddles. RPBE has no dispersion term, so can put a state that dispersion binds, as it does a large adsorbed molecule, far too high. Short launches in RPBE start each run, seed its spins, and print the charges of r²SCAN+rVV10's orbitals, which they then hold still. Their energies and forces, of which VASP can warn, aren't used.", "search": "Paths were searched with the potential PET-MAD (PET-MAD-S 1.6, learned from r²SCAN without spin), with D3(BJ) added. From 7 choices of reacting atoms it relaxed 272 poses with the bonds half made, tried to climb from 36 of them to saddles, and drove the bonds from 20 other starts, and found 29 paths, repeats included. The choices were of these sorts: at the grafted Sn, with the molecule's hydrogen going straight to the NMe₂; at the grafted Sn, with the molecule's proton passed on by an OH bonded to one Si. A second learned potential made 182 further searches for saddles and relaxed 200 poses of the adsorbed gas. 5 of the lowest paths were then tried in DFT. The record gives one that runs downhill from the gas if there is one, and otherwise the lowest, preferring those without side reactions. Each saddle has a negative curvature in DFT, and was followed down on both sides. A lower path, or another reaction altogether, may exist. Any barrier between the gas and the path's start wasn't searched for in DFT.", "clusters": "A value “on a cluster” is the slab's in HSE06-D3(BJ), plus the named method's less HSE06-D3(BJ)'s on C2H19N5O2SiSn, which is cut from each structure around the reacting atoms, with H on its 8 cut bonds. A gas is its own cluster. Those runs are PySCF's, all-electron and scalar-relativistic (X2C), with density fitting and no counterpoise correction. The functionals are in x2c-TZVPPall with added diffuse functions, and the VV10 and rVV10 terms are evaluated on densities that were converged without them. Whatever the cluster leaves out, such as most of a molecule's binding by dispersion, stays the hybrid's. In six other cases, ωB97M-V's values on a cluster lay a mean 0.07 eV (6%) from its values on the whole slab in our DFT code, mostly binding more, and 0.19 eV (25%) for one adsorption.", "zero_point_terms": "They are harmonic, from the vibrations of 14 atoms at and around the reacting bonds, with all the others held. Each is for r²SCAN+rVV10's own states, and needn't suit a method whose value is between others. None is given for a value whose free molecule isn't wholly among those atoms. DFT's are from central differences of 0.03 Å, which soften the turning of an X–H, so that a free H₂'s or HF's reads up to about 200i cm⁻¹. "}, "known_errors": ["This sort of step missed our check against measurements. Against 4 measured apparent activation energies, of silanes with silica's OH and of water with Al–CH₃, with zero-point terms added, r²SCAN+rVV10 was off by 0.27 eV on average (31% of their mean size), and too low in 2. On the same structures the error was 0.26 eV (30%) in HSE06-D3(BJ), 0.28 eV (33%) in rev-vdW-DF2, 0.48 eV (56%) in RPBE. Of 5 differences over 0.3 eV between those cases, r²SCAN+rVV10 had the right sign in 3, and was off by 0.45 eV (55%) on average. One reference was measured in supercritical CO₂, and one is our slope through two measured rates. No barrier of a metal precursor, or on a nitride, was checked. As a rough test of energies, one molecule's ligand exchanges in r²SCAN+rVV10 released this share of a whole cycle's measured heat, which includes the film's condensation: 72% for Al₂O₃. These checks, and any counts of repeated searches, are from calculations in our DFT code, another code. On our DFT code's structures for 81 cases, VASP's barriers and energies differed from that code's by a mean 0.016 eV in r²SCAN+rVV10 (1.4% of their mean size), by 0.009 eV or less in HSE06-D3(BJ) and RPBE (under 1%), and by 0.031 eV in rev-vdW-DF2 (3%). In the 38 quickest of 64 cases that were repeated whole, r²SCAN+rVV10's values differed by a median 0.013 eV (1%). But three of those searches ended with another path or site, and had values up to fourfold, or 1.5 eV, apart.", "In 97 random steps of this kind, searched with one potential, a second search with twice the tries found a path more than 0.1 eV lower, or one with no barrier, in 16, where barriers averaged 0.9 eV. Three slower ones hadn't ended, and neither search can find a mechanism that wasn't among its routes.", "In our DFT code, a finer k-mesh moved barriers and reaction energies by under 0.01 eV on average (under 1%), and by 0.17 eV at most.", "Energies are electronic ones, extrapolated to no smearing, with no zero-point, thermal or entropy terms and no spin–orbit coupling. They hold for this slab and coverage, and the slab's size wasn't varied for this case."], "doubts": ["Some of these results are doubtful; see the notes after them."], "reacting_bonds": {"site_and_mechanism": "at the grafted Sn, with the molecule's proton passed on by an OH bonded to one Si", "bonds_to_form": ["Sn112–N140", "H142–O105", "H109–N114"], "bonds_to_break": ["N140–H142", "O105–H109"], "bonds_free_to_break_or_stay": ["Sn112–N114"]}, "outcome": "Two saddles were found on the path. The path's largest rise is from the path's start to the products apart.", "values": [{"quantity": "barrier", "definition": "The energy of saddle 2 less that of the path's start. It's the path's largest rise from a minimum to a later saddle. In RPBE, another of the path's saddles or minima gives a larger value, which is the one given.", "eV": {"r²SCAN+rVV10": 0.07, "HSE06-D3(BJ)": 0.1, "rev-vdW-DF2": 0.05, "RPBE": 0.1, "ωB97M-V on a cluster": 0.16}, "agreement": "The slab's 3 methods with dispersion span 0.05 eV.", "zero_point_term_to_add_eV": {"r²SCAN+rVV10": -0.07}}, {"quantity": "saddle's energy from the gas", "definition": "The energy of saddle 2 less that of the reactants apart. It's negative where the saddle lies below the gas's level. In RPBE, another of the path's saddles or minima gives a larger value, which is the one given.", "eV": {"r²SCAN+rVV10": -0.89, "HSE06-D3(BJ)": -0.69, "rev-vdW-DF2": -0.77, "RPBE": 0.1, "ωB97M-V on a cluster": -0.62}, "agreement": "The slab's 3 methods with dispersion agree on the sign, and span 0.20 eV, or 22% of r²SCAN+rVV10's value. RPBE, without dispersion, has the opposite sign to r²SCAN+rVV10."}, {"quantity": "reverse barrier", "definition": "The energy of saddle 2 less that of the path's end. It's the largest such rise on the way back from the path's end. In RPBE, another of the path's saddles or minima gives a larger value, which is the one given.", "eV": {"r²SCAN+rVV10": 0.01, "HSE06-D3(BJ)": 0.02, "rev-vdW-DF2": 0.0, "RPBE": 0.07, "ωB97M-V on a cluster": 0.05}, "agreement": "The slab's 3 methods with dispersion span 0.02 eV.", "zero_point_term_to_add_eV": {"r²SCAN+rVV10": -0.06}}, {"quantity": "largest rise", "definition": "Each method's own largest rise from one state to a later one, between the reactants and the products, among the states that it calculated. In r²SCAN+rVV10 it's from the path's start to the products apart.", "eV": {"r²SCAN+rVV10": 0.88, "HSE06-D3(BJ)": 0.68, "rev-vdW-DF2": 0.74, "RPBE": 0.1, "ωB97M-V on a cluster": 0.71}, "agreement": "The slab's 3 methods with dispersion span 0.20 eV, or 23% of r²SCAN+rVV10's value."}, {"quantity": "adsorption energy", "definition": "The energy of the path's start less that of the reactants apart. It's negative where the gas binds, before it reacts. Only places near the reacting sites were searched.", "eV": {"r²SCAN+rVV10": -0.96, "HSE06-D3(BJ)": -0.78, "rev-vdW-DF2": -0.82, "RPBE": 0.0, "ωB97M-V on a cluster": -0.78}, "agreement": "The slab's 3 methods with dispersion agree on the sign, and span 0.18 eV, or 19% of r²SCAN+rVV10's value."}, {"quantity": "reaction energy", "definition": "The energy of the products apart less that of the reactants apart. It's negative where the step releases energy. The surface after was relaxed from this path's end, and may not be in its lowest form.", "eV": {"r²SCAN+rVV10": -0.08, "HSE06-D3(BJ)": -0.1, "rev-vdW-DF2": -0.09, "RPBE": -0.24, "ωB97M-V on a cluster": -0.07}, "agreement": "The slab's 3 methods with dispersion agree on the sign, and span 0.02 eV. RPBE, without dispersion, has the same sign as r²SCAN+rVV10."}, {"quantity": "reaction energy to the lowest product found", "definition": "The same equation's energy, to the lowest product of a separate search over sites and conformers, which a learned potential proposed and DFT relaxed. No path to that product was calculated. This case's series take this value. Its route or site, before it relaxed: at the grafted Sn, with the molecule's proton passed on by an OH bonded to one Si. In it O104 is bonded to H142 and Si81; Sn112 is bonded to O98, N123, N140 and N132; N140 is bonded to H143, N141 and Sn112; H142 is bonded to O104.", "eV": {"r²SCAN+rVV10": -0.22, "HSE06-D3(BJ)": -0.2, "rev-vdW-DF2": -0.2, "RPBE": -0.28}, "agreement": "The slab's 3 methods with dispersion agree on the sign, and span 0.02 eV, or 9% of r²SCAN+rVV10's value. RPBE, without dispersion, has the same sign as r²SCAN+rVV10."}, {"quantity": "reaction energy before anything leaves", "definition": "The energy of the path's end less that of the reactants apart.", "eV": {"r²SCAN+rVV10": -0.9, "HSE06-D3(BJ)": -0.71, "rev-vdW-DF2": -0.77, "RPBE": 0.03, "ωB97M-V on a cluster": -0.68}, "agreement": "The slab's 3 methods with dispersion agree on the sign, and span 0.19 eV, or 21% of r²SCAN+rVV10's value."}, {"quantity": "desorption energy of what leaves", "definition": "The energy of the products apart less that of the path's end. It includes the surface's relaxation afterwards, and no barrier to it was searched for.", "eV": {"r²SCAN+rVV10": 0.81, "HSE06-D3(BJ)": 0.61, "rev-vdW-DF2": 0.68, "RPBE": -0.27, "ωB97M-V on a cluster": 0.61}, "agreement": "The slab's 3 methods with dispersion agree on the sign, and span 0.20 eV, or 25% of r²SCAN+rVV10's value. RPBE, without dispersion, has the opposite sign to r²SCAN+rVV10."}], "rate_constants": {"about": "log₁₀ of rates in s⁻¹ over one saddle at one site, by harmonic transition-state theory. Each takes its method's energies, and r²SCAN+rVV10's quantum vibrations of the atoms that the zero-point terms cover, with those under 50 cm⁻¹ raised to that. The spread is that of the methods with dispersion. It isn't the whole error, since tunnelling, other paths, anharmonic motion and the other atoms' entropy are left out. None is given where a barrier is too low for the theory, or from a molecule that the method binds by under 3kT. They haven't been checked against measurements, and aren't rates of growth or etching.", "tables": [{"of": "From the path's start over saddle 2. The molecule can desorb instead, so this doesn't rank gases by how readily they react. The products lie above this saddle, so the whole step can be far slower.", "rates": [{"celsius": 100, "log10_per_second": {"r²SCAN+rVV10": null, "HSE06-D3(BJ)": null, "rev-vdW-DF2": null, "RPBE": null, "ωB97M-V on a cluster": 11.4}}, {"celsius": 200, "log10_per_second": {"r²SCAN+rVV10": null, "HSE06-D3(BJ)": null, "rev-vdW-DF2": null, "RPBE": null, "ωB97M-V on a cluster": 11.7}}, {"celsius": 300, "log10_per_second": {"r²SCAN+rVV10": null, "HSE06-D3(BJ)": null, "rev-vdW-DF2": null, "RPBE": null, "ωB97M-V on a cluster": 11.9}}, {"celsius": 400, "log10_per_second": {"r²SCAN+rVV10": null, "HSE06-D3(BJ)": null, "rev-vdW-DF2": null, "RPBE": null, "ωB97M-V on a cluster": 12.0}}]}]}, "notes": ["HSE06-D3(BJ)'s exact exchange is on VASP's coarser grid (PRECFOCK = Fast). "], "states": {"about": "All of these are r²SCAN+rVV10's, unless a key names another method. An atom's number is its place in the cell, and a bonded neighbour is any atom within about 1.3 times the sum of the covalent radii, which at a saddle can be a mere contact. Energies count from the surface before the step, with any arriving gas far away. An imaginary wavenumber is from DFT's curvature along a direction that the optimiser's model gave, so its size is roughly a lower limit. Stiff vibrations are the harmonic ones above 1300 cm⁻¹, of the atoms around the reacting bonds alone. A slab's gap and edges are those of the whole thin slab at its k-points, surface states and underside included, so they aren't the material's own. Where a molecule has no bound empty level, its LUMO is a state of its box. The dipole is the whole cell's, and is positive where its positive end is on top. Bader's charges are from VASP's smooth valence density, in basins that critic2 found, and in tests lay up to 0.23 e from those of our DFT code (about 6% of Si's, and 10% of H's). ", "in_order": [{"state": "the surface before the step", "is": "a minimum", "lengths_Å": {"H109–N114": 1.65, "O105–H109": 1.01, "Sn112–N114": 2.07}, "stiff_vibrations_per_cm": [2769], "bonded_neighbours_Å": {"O105": "H109 1.01, Si82 1.61", "H109": "O105 1.01", "Sn112": "O98 1.95, N132 2.01, N123 2.04, N114 2.07", "N114": "C115 1.47, C113 1.47, Sn112 2.07"}, "bader_charges_e": {"O105": -1.5, "H109": 0.65, "Sn112": 2.16, "N114": -1.25}, "gap_eV": {"r²SCAN+rVV10": 3.48, "HSE06-D3(BJ)": 4.55}, "band_edges_from_the_vacuum_eV": {"r²SCAN+rVV10": {"highest_filled": -5.1, "lowest_empty": -1.63}, "HSE06-D3(BJ)": {"highest_filled": -5.78, "lowest_empty": -1.24}}, "dipole_e_Å": 0.82}, {"state": "the arriving gas", "is": "a molecule of N₂H₄", "lengths_Å": {"N140–H142": 1.02}, "stiff_vibrations_per_cm": [1319, 1669, 3424, 3526], "bonded_neighbours_Å": {"N140": "H143 1.01, H142 1.02, N141 1.43", "H142": "N140 1.02"}, "bader_charges_e": {"N140": -0.81, "H142": 0.4}, "homo_lumo_gap_eV": {"r²SCAN+rVV10": 5.76, "HSE06-D3(BJ)": 6.31}}, {"state": "the path's start", "is": "a minimum", "energy_eV": -0.96, "lengths_Å": {"Sn112–N140": 2.33, "H142–O105": 1.76, "H109–N114": 1.6, "N140–H142": 1.03, "O105–H109": 1.03, "Sn112–N114": 2.09}, "stiff_vibrations_per_cm": [1318, 1413, 1656, 2523, 3178, 3445], "bonded_neighbours_Å": {"O105": "H109 1.03, Si82 1.61", "H109": "O105 1.03", "Sn112": "O98 1.99, N132 2.07, N114 2.09, N123 2.10, N140 2.33", "N114": "C115 1.46, C113 1.46, Sn112 2.09", "N140": "H143 1.02, H142 1.03, N141 1.45, Sn112 2.33", "H142": "N140 1.03"}, "bader_charges_e": {"O105": -1.5, "H109": 0.64, "Sn112": 2.23, "N114": -1.26, "N140": -0.94, "H142": 0.53, "sum over the atoms from the gas": 0.13}, "gap_eV": {"r²SCAN+rVV10": 3.7, "HSE06-D3(BJ)": 4.73}, "dipole_e_Å": 0.91}, {"state": "saddle 1", "is": "a saddle", "energy_eV": -0.91, "lengths_Å": {"Sn112–N140": 2.29, "H142–O105": 1.64, "H109–N114": 1.27, "N140–H142": 1.05, "O105–H109": 1.2, "Sn112–N114": 2.15}, "angles_deg": {"H142–N140–Sn112": 104, "N114–Sn112–N140": 83, "N140–H142–O105": 156, "H109–O105–H142": 82, "O105–H109–N114": 176, "Sn112–N114–H109": 101}, "imaginary_wavenumber_per_cm": 366, "stiff_vibrations_per_cm": [1326, 1400, 1462, 1587, 1682, 2904, 3429], "bonded_neighbours_Å": {"O105": "H109 1.20, Si82 1.59", "H109": "O105 1.20, N114 1.27", "Sn112": "O98 1.97, N132 2.07, N123 2.09, N114 2.15, N140 2.29", "N114": "H109 1.27, C113 1.47, C115 1.47, Sn112 2.15", "N140": "H143 1.02, H142 1.05, N141 1.45, Sn112 2.29", "H142": "N140 1.05"}, "bader_charges_e": {"O105": -1.5, "H109": 0.59, "Sn112": 2.23, "N114": -1.24, "N140": -0.97, "H142": 0.57}, "gap_eV": {"r²SCAN+rVV10": 3.61, "HSE06-D3(BJ)": 4.63}, "dipole_e_Å": 1.13}, {"state": "intermediate 1", "is": "a minimum", "energy_eV": -0.94, "lengths_Å": {"Sn112–N140": 2.24, "H142–O105": 1.49, "H109–N114": 1.1, "N140–H142": 1.09, "O105–H109": 1.45, "Sn112–N114": 2.22}}, {"state": "saddle 2", "is": "a saddle", "energy_eV": -0.89, "lengths_Å": {"Sn112–N140": 2.16, "H142–O105": 1.16, "H109–N114": 1.04, "N140–H142": 1.31, "O105–H109": 1.69, "Sn112–N114": 2.29}, "angles_deg": {"H142–N140–Sn112": 105, "N114–Sn112–N140": 83, "N140–H142–O105": 166, "H109–O105–H142": 79, "O105–H109–N114": 159, "Sn112–N114–H109": 98}, "stiff_vibrations_per_cm": [1333, 1416, 1430, 1494, 1615, 3019, 3426], "bonded_neighbours_Å": {"O105": "H142 1.16, Si82 1.60", "H109": "N114 1.04", "Sn112": "O98 1.98, N132 2.07, N123 2.09, N140 2.16, N114 2.29", "N114": "H109 1.04, C113 1.47, C115 1.48, Sn112 2.29", "N140": "H143 1.02, H142 1.31, N141 1.44, Sn112 2.16", "H142": "O105 1.16, N140 1.31"}, "bader_charges_e": {"O105": -1.51, "H109": 0.52, "Sn112": 2.22, "N114": -1.22, "N140": -0.95, "H142": 0.61}, "gap_eV": {"r²SCAN+rVV10": 3.52, "HSE06-D3(BJ)": 4.54}, "dipole_e_Å": 1.29}, {"state": "the path's end", "is": "a minimum", "energy_eV": -0.9, "lengths_Å": {"Sn112–N140": 2.14, "H142–O105": 1.06, "H109–N114": 1.03, "N140–H142": 1.48, "O105–H109": 1.8, "Sn112–N114": 2.31}, "stiff_vibrations_per_cm": [1316, 1398, 1432, 1470, 2052, 3236, 3440], "bonded_neighbours_Å": {"O105": "H142 1.06, Si82 1.61", "H109": "N114 1.03", "Sn112": "O98 1.99, N132 2.07, N123 2.09, N140 2.14, N114 2.31", "N114": "H109 1.03, C113 1.47, C115 1.48, Sn112 2.31", "N140": "H143 1.02, N141 1.44, Sn112 2.14", "H142": "O105 1.06"}, "bader_charges_e": {"O105": -1.52, "H109": 0.51, "Sn112": 2.22, "N114": -1.22, "N140": -0.94, "H142": 0.65}, "gap_eV": {"r²SCAN+rVV10": 3.54, "HSE06-D3(BJ)": 4.56}, "dipole_e_Å": 1.25}, {"state": "the surface after the step", "is": "a minimum", "lengths_Å": {"Sn112–N140": 2.08, "H142–O105": 0.99, "N140–H142": 1.79}, "stiff_vibrations_per_cm": [1470, 3229, 3387], "bonded_neighbours_Å": {"O105": "H142 0.99, Si82 1.61", "Sn112": "O98 1.96, N132 2.02, N123 2.04, N140 2.08", "N140": "H143 1.02, N141 1.43, Sn112 2.08", "H142": "O105 0.99"}, "bader_charges_e": {"O105": -1.52, "Sn112": 2.12, "N140": -0.95, "H142": 0.69}, "gap_eV": {"r²SCAN+rVV10": 3.46, "HSE06-D3(BJ)": 4.51}, "band_edges_from_the_vacuum_eV": {"r²SCAN+rVV10": {"highest_filled": -5.37, "lowest_empty": -1.9}, "HSE06-D3(BJ)": {"highest_filled": -6.06, "lowest_empty": -1.55}}, "dipole_e_Å": 0.99}, {"state": "the leaving gas", "is": "a molecule of C₂H₇N", "lengths_Å": {"H109–N114": 1.01}, "stiff_vibrations_per_cm": [1473, 3493], "bonded_neighbours_Å": {"H109": "N114 1.01", "N114": "H109 1.01, C115 1.45, C113 1.45"}, "bader_charges_e": {"H109": 0.4, "N114": -1.14}, "homo_lumo_gap_eV": {"r²SCAN+rVV10": 5.13, "HSE06-D3(BJ)": 5.61}}]}, "structures": {"about": "Positions in Å of the reacting groups and the atoms that hold them, with the vacuum along +z. The slab is periodic in its plane, so two bonded atoms may be printed a cell apart. The minima and saddles are r²SCAN+rVV10's.", "the path's start": "Si82 3.44 2.79 12.82; O98 3.35 -1.44 13.86; O105 3.13 2.29 14.32; H109 3.72 1.76 14.97; Sn112 3.55 -1.00 15.79; C113 3.69 1.56 17.36; N114 4.30 0.91 16.19; C115 5.72 1.25 16.10; H116 2.67 1.19 17.53; H117 3.64 2.64 17.21; H118 4.26 1.36 18.28; H119 6.24 1.11 17.06; H120 6.22 0.64 15.35; H121 5.82 2.31 15.82; N123 5.28 -2.19 15.92; N132 2.19 -1.77 17.15; N140 1.64 0.14 15.10; N141 0.56 0.57 15.97; H142 1.99 0.98 14.61; H143 1.22 -0.43 14.36; H144 0.88 1.44 16.39; H145 0.55 -0.11 16.73", "saddle 1": "Si82 3.43 2.78 12.87; O98 3.37 -1.46 13.85; O105 3.15 2.26 14.34; H109 3.74 1.67 15.21; Sn112 3.51 -0.97 15.75; C113 3.85 1.51 17.44; N114 4.29 1.00 16.14; C115 5.71 1.33 15.89; H116 2.83 1.19 17.66; H117 3.88 2.61 17.44; H118 4.50 1.16 18.25; H119 6.39 0.84 16.59; H120 5.98 1.05 14.88; H121 5.82 2.42 15.99; N123 5.26 -2.10 15.99; N132 2.16 -1.70 17.15; N140 1.67 0.19 15.05; N141 0.64 0.67 15.95; H142 2.08 1.03 14.57; H143 1.22 -0.35 14.32; H144 0.98 1.56 16.32; H145 0.65 0.01 16.74", "saddle 2": "Si82 3.43 2.79 12.84; O98 3.41 -1.53 13.86; O105 3.23 2.25 14.33; H109 3.87 1.63 15.76; Sn112 3.44 -0.98 15.75; C113 4.13 1.33 17.79; N114 4.41 0.99 16.39; C115 5.81 1.29 16.00; H116 3.09 1.08 18.04; H117 4.30 2.39 17.97; H118 4.78 0.76 18.45; H119 6.51 0.57 16.43; H120 5.88 1.23 14.91; H121 6.06 2.30 16.32; N123 5.21 -2.05 16.04; N132 2.09 -1.71 17.14; N140 1.88 0.33 15.02; N141 0.86 0.83 15.90; H142 2.52 1.35 14.53; H143 1.42 -0.15 14.25; H144 1.20 1.71 16.28; H145 0.75 0.18 16.68", "the path's end": "Si82 3.44 2.81 12.81; O98 3.41 -1.53 13.86; O105 3.26 2.27 14.32; H109 3.80 1.62 15.91; Sn112 3.40 -1.01 15.77; C113 4.16 1.25 17.90; N114 4.37 0.97 16.47; C115 5.75 1.30 16.02; H116 3.13 1.00 18.18; H117 4.34 2.30 18.12; H118 4.84 0.64 18.50; H119 6.47 0.59 16.41; H120 5.77 1.26 14.93; H121 6.00 2.31 16.34; N123 5.20 -2.05 16.03; N132 2.09 -1.77 17.18; N140 1.87 0.30 15.06; N141 0.84 0.80 15.92; H142 2.59 1.46 14.49; H143 1.42 -0.17 14.28; H144 1.18 1.67 16.34; H145 0.67 0.14 16.68"}, "notes_on_the_results": {"doubts": ["One of the potential's lowest adsorbed complexes reacted as DFT relaxed it, by this step or another, so there may be a way with no barrier, or a deeper well before the saddle."]}, "run_times": ["search for the lowest product with the learned potential PET-MAD and D3(BJ), 2 runs (145 to 149 atoms): 768 to 1,424 s each on 16 vCPUs (AMD EPYC).", "first guesses at the step's saddles with the learned potential PET-MAD and D3(BJ), 2 runs (145 to 149 atoms): 793 to 914 s each on 16 vCPUs (AMD EPYC).", "relaxations with a learned potential, and not DFT, 3 runs (135 to 145 atoms): 62 to 66 s each on one shared H100.", "checks of the proposed structures with the learned potential PET-MAD and D3(BJ), 3 runs (145 to 149 atoms): 107 to 573 s each on 8 vCPUs (AMD EPYC).", "search for the step's paths with the learned potential PET-MAD and D3(BJ) (145 atoms): 7,404 s on 16 vCPUs (AMD EPYC).", "searches for saddles and their ends with a learned potential, and not DFT, 3 runs (145 atoms): 34 to 299 s each on one shared H100.", "single points of a molecule or a capped cluster in HSE06-D3(BJ), ωB97M-V, r²SCAN+rVV10, in a triple-zeta basis, in PySCF, 4 runs (6 to 24 atoms): 22 to 238 s each on 8 vCPUs (AMD EPYC, Intel Xeon).", "single points of a molecule or a capped cluster in HSE06-D3(BJ), ωB97M-V, r²SCAN+rVV10, in a triple-zeta basis, in PySCF, 4 runs (30 atoms): 210 to 265 s each on 16 vCPUs (AMD EPYC, Intel Xeon)."]}